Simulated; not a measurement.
{"formula": "Ag12Zn3Al", "space_group": "P4/mmm", "property": "orbital make-up of the electronic states", "method": {"name": "r²SCAN, with Löwdin's projections of the states", "program": "our DFT code", "known_error": "In our tests on 61 crystals, our DFT code and VASP agreed within 0.05 eV on a centre and 1 point on a share nine times in ten, but another choice of orbitals often changes a share by 10 to 60% of itself, and typically moves a centre by 0.1 eV, or by 0.3 for an early metal's d and 0.7 for a metal's p."}, "notes": ["Our DFT code projects the states on free atoms' orbitals, made orthogonal by Löwdin's method, and our own script averages over energy, so counts and shares are approximate.", "A shell's centre is the mean energy of the middle 80% of its filled states, over all its element's atoms, and its marks are the means around their 10% and 90% points. Its count includes its share of the bonds, so a formally empty shell has one too.", "In our tests against measurement (in arXiv:1505.05245 and arXiv:2007.11150), r²SCAN put the d states of Zn and Cd 1.6 to 3.2 eV too high.", "Energies are from the Fermi level, and states are counted down to −12 eV, or −17 for Zn 3d and Al 3p. A shell may have gaps between its marks, so its centre is a mean and needn't be a level. Weight in a distant band can pull a mark far out, and the centre too.", "Densities of states are of both spins, and are converged to about 5%, except beside narrow peaks and in dips. Those at the Fermi level are averaged over about 0.1 eV, so beside a steep edge they take in its tail."], "caution": "Some of these results are doubtful; see the notes after them.", "structure": {"cell": {"a": 4.048, "c": 16.137}, "sites": [["Ag", "1a", 0, 0, 0], ["Ag", "1b", 0, 0, 0.5], ["Ag", "2g", 0, 0, 0.2491], ["Ag", "4i", 0, 0.5, 0.1245], ["Ag", "4i", 0, 0.5, 0.3747], ["Zn", "1c", 0.5, 0.5, 0], ["Zn", "2h", 0.5, 0.5, 0.2491], ["Al", "1d", 0.5, 0.5, 0.5]], "relaxed_in": "r²SCAN", "starting_structure": "a calculated one from the Alexandria database"}, "values": {"filled_shells": {"Ag 4d": {"electrons_per_atom": 9.9, "centre_eV": -5.14, "lower_mark_eV": -6.5, "upper_mark_eV": -3.8}, "Zn 3d": {"electrons_per_atom": 10.0, "centre_eV": -7.73, "lower_mark_eV": -7.9, "upper_mark_eV": -7.1}, "Al 3p": {"electrons_per_atom": 2.7, "centre_eV": -3.51, "lower_mark_eV": -6.8, "upper_mark_eV": -0.5}}, "states_at_the_fermi_level_per_eV_per_atom": 0.28, "mean_states_per_eV_per_atom_in_ranges_from_the_fermi_level": {"−1.5 to 0 eV": 0.26, "−0.3 to 0 eV": 0.25, "0 to 0.3 eV": 0.28, "0 to 1.5 eV": 0.26}, "shares_at_the_fermi_level_percent": {"Al 3p": 13, "Ag 4d": 12, "the rest": 74}, "states_at_the_fermi_level_per_eV_per_atom_of_its_element": {"Ag 4d": 0.045, "Zn 3d": 0.004, "Al 3p": 0.6}}, "ground_state": {"method": "r²SCAN", "program": "our DFT code", "energy_above_hull_meV_per_atom": 26, "magnetic_order": "none"}, "notes_on_the_results": {"notes": ["Within 1.5 eV of the Fermi level the density of states, per eV and atom and averaged over about 0.1 eV, is highest (0.32) at −0.75 eV. Within 1.5 eV of the Fermi level it is lowest (0.17) at −1.40 eV.", "The rest of the states lies in shells that aren't named, such as most elements' outer s, or in no orbital, as between the atoms. At the Fermi level it is so large that the named shells are a poor description. Most metals' empty p shells aren't projected on, so their neighbours' counts and shares take in part of that weight."]}, "run_times": {"this_property": ["Our DFT code, r²SCAN single point with density of states (16 atoms, 243 k-points, 1,024-point k-mesh for the density of states): 49 s on 16 vCPUs (Intel Xeon)."]}}